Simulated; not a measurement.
{"formula": "MgZn3S4", "space_group": "Pm", "property": "dielectric response", "method": {"name": "r²SCAN perturbation theory, at 0 K", "program": "dft", "known_error": "In our tests against measurements, in r²SCAN, electronic permittivities of main-group and closed-shell compounds were typically 4% too high (65 crystals), and static ones under 20 were 4% off (85, mostly measured at room temperature)."}, "notes": ["The indices and the reflectance, at normal incidence, hold well below the gap and above the vibrations, and the polarisability is by Clausius and Mossotti's relation. A single permittivity is a mean over directions, and the single index and the reflectance follow from the mean electronic permittivity. The principal indices are listed lowest first, and the birefringence is their spread.", "Tensors have x along a and y in the plane of a and b, and a Born tensor is that of the atom at its site's listed position, with a row for each direction of the field. An element's sites are numbered in the structure's order.", "The listed frequencies are harmonic, at Γ and transverse, with each degenerate set given once. Stability away from Γ wasn't calculated.", "The static permittivity is for a cell that keeps its shape, so it leaves out any part from a piezoelectric strain.", "The remaining notes are on the crystal's structure and ground state.", "The gap in r²SCAN is typically 20 to 30% too narrow, by our tests."], "values": {"static_permittivity": 7.96, "electronic_permittivity": 4.94, "ionic_permittivity": 3.02, "refractive_index": 2.22, "principal_refractive_indices": [2.213, 2.225, 2.231], "birefringence": 0.018, "reflectance_below_the_gap": 0.144, "electronic_polarisability_Å3_per_formula_unit": 22.1, "static_permittivity_tensor": [[8.17, 0, 0], [0, 7.9, 0], [0, 0, 7.8]], "electronic_permittivity_tensor": [[4.98, 0, -0.01], [0, 4.95, 0], [-0.01, 0, 4.9]], "born_charges_e": [{"site": "Mg", "mean": 1.95, "tensor": [[2.07, 0, 0.04], [0, 1.78, 0], [0.05, 0, 2.0]]}, {"site": "Zn1", "mean": 2.0, "tensor": [[1.97, 0, -0.11], [0, 1.97, 0], [0.09, 0, 2.06]]}, {"site": "Zn2", "mean": 1.97, "tensor": [[1.91, 0, 0.11], [0, 2.03, 0], [-0.1, 0, 1.97]]}, {"site": "Zn3", "mean": 1.95, "tensor": [[2.12, 0, -0.04], [0, 1.99, 0], [-0.04, 0, 1.74]]}, {"site": "S1", "mean": -1.96, "tensor": [[-2.07, 0, -0.02], [0, -2.04, 0], [-0.1, 0, -1.76]]}, {"site": "S2", "mean": -2.03, "tensor": [[-1.88, 0, 0], [0, -2.07, 0], [0.01, 0, -2.13]]}, {"site": "S3", "mean": -1.9, "tensor": [[-2.08, 0, 0.02], [0, -1.68, 0], [0.1, 0, -1.93]]}, {"site": "S4", "mean": -1.99, "tensor": [[-2.03, 0, 0], [0, -1.99, 0], [-0.01, 0, -1.95]]}], "infrared_active_frequencies_cm-1": [69, 75, 78, 100, 102, 126, 183, 212, 227, 262, 263, 274, 275, 287, 300, 304, 316, 329, 360, 363, 370], "permittivity_that_each_adds": [0.0, 0.0, 0.0, 0.01, 0.0, 0.02, 0.0, 0.05, 0.1, 0.6, 0.62, 0.1, 0.56, 0.1, 0.1, 0.21, 0.03, 0.0, 0.22, 0.12, 0.15], "other_optical_frequencies_cm-1": [], "highest_polar_longitudinal_frequency_cm-1": 400}, "structure": {"cell": {"a": 6.308, "b": 3.856, "c": 6.694, "beta": 90.03}, "sites": [["Mg", "1a", 0, 0, 0], ["Zn", "1a", 0.4992, 0, 0.6632], ["Zn", "1b", 0.4993, 0.5, 0.17], ["Zn", "1b", 1, 0.5, 0.5004], ["S", "1a", 0.1276, 0, 0.6577], ["S", "1a", 0.6125, 0, 0.9988], ["S", "1b", 0.1301, 0.5, 0.1768], ["S", "1b", 0.6271, 0.5, 0.5006]], "relaxed_in": "r²SCAN", "starting_structure": "a calculated one from the Alexandria database"}, "ground_state": {"method": "r²SCAN", "program": "dft", "energy_above_hull_meV_per_atom": 19, "magnetic_order": "none"}, "notes_on_the_results": {"notes": ["Of the 3.02 that the ions add to the mean permittivity, 0.62 comes from the vibration at 263 cm⁻¹ (kinetic energy 71% S and 29% Zn), 0.60 from that at 262 cm⁻¹ (71% S and 29% Zn) and 0.56 from that at 275 cm⁻¹ (74% S and 23% Zn). The lowest vibration that adds 0.1 or more is at 227 cm⁻¹ (52% Zn, 31% S and 17% Mg), and adds 0.10. The polar vibrations' mean frequency, weighted by what each adds and taken over inverse squares, is 280 cm⁻¹. That leaves out those under 227 cm⁻¹, which together add only 0.08.", "The lowest optical vibration's kinetic energy is 75% Zn and 25% S, and the highest one's 54% Mg and 46% S."]}, "run_times": {"this_property": ["r²SCAN DFPT Γ-point phonons, permittivity and Born charges with their ground state (8 atoms, 90 k-points, further k-points of its own for the field's response): 26 s on 16 vCPUs (AMD EPYC)."]}}